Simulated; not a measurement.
{"formula": "La3Ag4Zn4", "space_group": "Immm", "property": "plasma frequency and Fermi velocity", "method": {"name": "r²SCAN", "program": "The DFT code and BoltzTraP2 26.3.1", "known_error": "In our tests on 28 metals, its plasma frequencies missed the measured ones by 13% in the median and were mostly too high, most of all in the magnets Fe and FeSn, at 1.7 and 2.6 times the measured."}, "notes": ["BoltzTraP2 interpolated the bands from 1208 irreducible k-points. The sums over the Fermi surface are at 300 K, without spin–orbit coupling. The plasma frequency is Drude's, unscreened. All electrons are taken to have one mean free path λ, which isn't calculated. Correlations that make electrons heavier are left out."], "values": {"plasma_frequency_eV": 3.92, "rms_fermi_velocity_1e5_m_per_s": 4.07, "resistivity_times_mean_free_path_1e-16_ohm_m2": 14.3, "lowest_plasma_frequency_eV": 3.75, "highest_plasma_frequency_eV": 4.13, "resistivity_times_mean_free_path_along_best_axis_1e-16_ohm_m2": 13.1, "resistivity_times_mean_free_path_along_worst_axis_1e-16_ohm_m2": 17.0}, "structure": {"cell": {"a": 3.96, "b": 4.566, "c": 27.499}, "sites": [["La", "2a", 0, 0, 0], ["La", "4j", 0.5, 0, 0.3539], ["Ag", "4i", 0, 0, 0.2546], ["Ag", "4j", 0.5, 0, 0.0962], ["Zn", "4i", 0, 0, 0.4529], ["Zn", "4j", 0.5, 0, 0.1925]], "relaxed_in": "r²SCAN", "starting_structure": "a calculated one from the Alexandria database"}, "ground_state": {"method": "r²SCAN", "program": "dft", "energy_above_hull_meV_per_atom": 38, "magnetic_order": "none"}, "notes_on_the_results": {"notes": ["The plasma frequency is 4.13 eV along a, 3.89 along b and 3.75 along c, with a root mean square of 3.92. On their own k-mesh, these sums have 0.81 states per eV and atom at the Fermi level.", "The resistivity times λ is 13.1 × 10⁻¹⁶ Ω m² along a, 13.6 along b and 17.0 along c, with a harmonic mean of 14.3."]}, "run_times": {"this_property": ["r²SCAN single point with band energies, 8 runs (11 atoms, 200 k-points): from 12 s (bands at 67 k-points) to 32 s (bands at 604 k-points) on 16 vCPUs, summing to 3.1 min.", "BoltzTraP2, band interpolation and Boltzmann transport, 4 runs (11 atoms, 11 bands): from 4 s (67 irreducible k-points) to 12 s (1,208 irreducible k-points) on 4 vCPUs (AMD EPYC), summing to 25 s.", "Together these used 51 vCPU-minutes."]}}